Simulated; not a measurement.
{"formula": "KTl2PaBr8", "space_group": "P2/m", "property": "effective masses", "method": {"name": "r²SCAN+rVV10 without spin–orbit coupling or phonons, as the bare bands' conductivity masses, averaged over each edge's carriers at 300 K", "program": "The DFT code and BoltzTraP2 26.3.1"}, "notes": ["A carrier's mass is the harmonic mean over directions.", "The distance to the next band is the least at one k-point, among the states within 0.1 eV of the edge.", "A density-of-states mass gives the effective density of states at 300 K, and can lie under the conductivity mass where a band isn't parabolic.", "Values are capped at 50 mₑ. A heavier mass is only rough, and the interpolation's noise can make it far too light.", "In reality an actinide's 5f bands are much changed by spin–orbit coupling and by correlation, which are left out, so the figures for any edge that is made of them are only a rough guide.", "Coordinates of k are in the reciprocal axes of the conventional cell.", "The remaining notes are on the crystal's structure and ground state.", "Few compounds of Pa have been made, so a missing competing phase is likelier than usual.", "Where empty 5f levels set the gap, that in r²SCAN+rVV10 can be far narrower than a hybrid functional's, and we haven't tested it against measurement.", "With spin–orbit coupling a gap in r²SCAN+rVV10 is usually too narrow, so it needn't be nearer the real one than the gap without."], "caution": "Some of these results are doubtful; see the notes after them.", "structure": {"cell": {"a": 6.478, "b": 9.254, "c": 7.959, "beta": 87.93}, "sites": [["K", "1a", 0, 0, 0], ["Tl", "2l", 0.5, 0.2384, 0.5], ["Pa", "1b", 0, 0.5, 0], ["Br", "2m", 0.2917, 0, 0.3107], ["Br", "2n", 0.1942, 0.5, 0.2941], ["Br", "4o", 0.2601, 0.2917, 0.8778]], "relaxed_in": "r²SCAN+rVV10", "starting_structure": "a calculated one from the Alexandria database"}, "values": {"electron_mass_mₑ": "over 50", "electron_masses_by_direction_mₑ": {"along a": "over 50", "normal to the ab plane": "over 50", "along b": "over 50"}, "electron_density_of_states_mass_mₑ": 26, "effective_density_of_conduction_states_at_300_K_per_cm3": 3.3e+21, "conduction_bottom_at": "zone-boundary point k = (0.5, 0, 0.5)", "distance_to_the_next_conduction_band_eV": 0.2, "hole_mass_mₑ": 2.6, "hole_masses_by_direction_mₑ": {"at 3° from c": 1.3, "at 3° from the normal to the bc plane": 4.6, "along b": 5.7}, "hole_density_of_states_mass_mₑ": 2.6, "effective_density_of_valence_states_at_300_K_per_cm3": 1e+20, "valence_top_at": "zone-boundary point k = (0.5, 0, 0)", "distance_to_the_next_valence_band_eV": 0.37}, "ground_state": {"method": "r²SCAN+rVV10", "program": "dft", "energy_above_hull_meV_per_atom": 63, "magnetic_order": "none"}, "notes_on_the_results": {"notes": ["The conduction band comes within 0.02 eV of its bottom at the zone-boundary point k = (0.5, 0, 0) too.", "Electrons, whose edge lies at the zone-boundary point k = (0.5, 0, 0.5): 370 mₑ along a, 8300 normal to the ab plane and 9400 along b, with a harmonic mean of 1000. Their band comes within 0.02 eV of that edge at the zone-boundary point k = (0.5, 0, 0), where the gap counts as direct. Their density-of-states mass, with all bands and valleys, is 25.8 mₑ. At the edge's own wavevector, the next band lies 0.27 eV higher. Among the states within 0.1 eV of the edge, that vertical distance falls to about 0.20 eV.", "The gap of these bands, 1.08 eV, is well under HSE06's with spin–orbit coupling, 1.89, so their edges may be other states than the real ones, or have other shapes.", "The remaining notes are on the crystal's structure and ground state.", "Started from a learned potential's guess instead, DFT relaxes the crystal into another form, with space group P2/m and 37.90 Å³ per atom, which is 11 meV per atom lower, and which the energy above the hull doesn't count."], "on_the_method": {"known_error": "We have no test on bands as narrow as its electrons', whose masses depend strongly on the functional, and whose real carriers often hop as small polarons."}}, "run_times": {"this_property": ["r²SCAN+rVV10 single point with band energies, 5 runs (12 atoms, 24 k-points): from 10 s (bands at 42 k-points) to 43 s (bands at 320 k-points) on 16 vCPUs (Intel Xeon), summing to 2.0 min.", "BoltzTraP2, band interpolation and Boltzmann transport (12 atoms, 6 bands, 363 irreducible k-points): 4 s on 4 vCPUs (Intel Xeon).", "Together these used 32 vCPU-minutes."]}}